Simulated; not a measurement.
{"guest": "Mg", "face": "Ni(100)", "about": "Mg in place of Ni, from the face inwards. That bears on whether it gathers at the face of a growing film of Ni, or is buried in it.", "method": "Plane-wave PAW DFT in VASP 6.6.1, with its usual datasets at 450 eV. rev-vdW-DF2 made the structures, from the proposals of the learned potential PET-MAD. RPBE, BEEF-vdW and r²SCAN+rVV10 are single points on those, with all lengths scaled to each one's own lattice. The face is an ideal one, in a small cell with no other defect, and energies are electronic unless they say otherwise. The slab is Ni63, 10.4 Å thick with its lowest 18 atoms held, in a cell of 0.55 nm² by 24 Å. Its k-mesh is 3×3 for structures and 5×5 for energies, which are extrapolated from a Gaussian smearing of 0.2 eV, and have a dipole correction. The slab is a ferromagnet in every run, and rev-vdW-DF2's nonlocal term has its form for spin. Against rev-vdW-DF2's, lengths are +1.8% in RPBE, +1.2% in BEEF-vdW, -0.6% in r²SCAN+rVV10. The guest is counted from solid Mg, and the atom that it replaces from ferromagnetic solid Ni.", "search": "One Ni atom was replaced in each of 4 of its planes. At each site, PET-MAD relaxed 32 starts up to 1.5 Å off the site, and DFT the lowest one or two that stayed within 2.4 Å of it and left the other atoms on theirs. Any structure in which whole planes of the film had slid was set aside, even if lower, since these values are for the unfaulted film. The guest may be lower between the atoms, on top of the face, or where a neighbour has filled the site, none of which is sought here, and nor is any barrier.", "known_errors": ["Our check against measurements, mostly quoted ones, had only lone atoms in pure metals, with no halogen and only two on a lattice site. It added the interstitials' zero-point energies. For the deepest H's energy against the enthalpy of solution in the bulk, in 14 cases (H), rev-vdW-DF2 was off by a mean 0.11 eV (24% of their mean size), and by 21% in the changes between them, which met our mark. The first figure is 42% in RPBE, 52% in BEEF-vdW and 23% in r²SCAN+rVV10. For the face's state against the deepest, beside the enthalpy of segregation, in 15 cases (C, S, Si and H), rev-vdW-DF2 was off by a mean 0.29 eV (23% of their mean size), and by 56% in the changes between them, which missed our mark. The first figure is 25% in RPBE, 25% in BEEF-vdW and 30% in r²SCAN+rVV10. Those on a lattice site were off by 0.70 eV (50%) and 0.75 eV (79%), against measurements that we had marked beforehand as weak.", "In random samples, the differences between a case's states and tops moved by a mean 0.01 eV (1% of their mean size) and at most 0.10 eV, in 174 cases, with two more k-points each way in rev-vdW-DF2. Lone atoms' formation energies then moved by a mean 0.01 eV (1% of their mean size) and at most 0.14 eV, in 171 cases. The Bader charges' grid wasn't tested.", "Our DFT code, a second code with its own datasets, differed on the energies between states and tops by a mean 0.02 eV (1% of their mean size) and at most 0.14 eV, in 122 cases, and in r²SCAN+rVV10 by a mean 0.02 eV (1% of their mean size) and at most 0.15 eV, in 122 cases. It didn't repeat the formation energies.", "On lattice sites, a larger slab moved those differences in rev-vdW-DF2 by a mean 0.11 eV (13% of their mean size) and at most 0.53 eV, in 18 cases, and the formation energies by a mean 0.09 eV (5% of their mean size) and at most 0.59 eV, in 20 cases.", "Between the atoms, a larger slab moved those differences in rev-vdW-DF2 by a mean 0.08 eV (4% of their mean size) and at most 0.37 eV, in 9 cases, and the formation energies by a mean 0.05 eV (4% of their mean size) and at most 0.20 eV, in 9 cases.", "With three times the starts, on the same potential, 1 of 119 states and 1 of 15 tops were new or over 0.05 eV lower."], "sites": [{"site_under_the_outermost_atoms_Å": 0.0, "the_guest_lies": "in the site", "formation_energy_eV": {"rev-vdW-DF2": -1.29, "RPBE": -1.03, "BEEF-vdW": -1.11, "r²SCAN+rVV10": -1.22, "range": "0.26 eV, 22% of their mean size", "signs": "agree"}, "energy_over_that_at_5.2_Å_eV": {"rev-vdW-DF2": -1.11, "RPBE": -0.89, "BEEF-vdW": -0.9, "r²SCAN+rVV10": -1.27, "range": "0.38 eV, 36% of their mean size", "signs": "agree"}, "in_rev-vdW-DF2": {"move_off_the_site_Å": 0.52, "height_over_the_clean_face's_outermost_atoms_Å": 0.52, "nearest_neighbours_Å": {"Ni": [2.58, 2.58, 2.58, 2.58, 2.79, 2.79, 2.79, 2.79]}, "bader_charge_e": 1.37, "largest_move_of_a_film_atom_Å": 0.06, "change_of_the_cell's_moment_μB": -1.6, "it_and_its_neighbours_Å": "Mg 0.00 0.00 0.52; Ni -2.52 0.00 -0.03; Ni 2.52 0.00 -0.03; Ni 0.00 2.52 -0.03; Ni 0.00 -2.52 -0.03; Ni 1.22 1.22 -1.67; Ni 1.22 -1.22 -1.67; Ni -1.22 1.22 -1.67; Ni -1.22 -1.22 -1.67"}}, {"site_under_the_outermost_atoms_Å": 1.7, "the_guest_lies": "in the site", "formation_energy_eV": {"rev-vdW-DF2": -0.15, "RPBE": -0.1, "BEEF-vdW": -0.19, "r²SCAN+rVV10": 0.1, "range": "0.29 eV, 215% of their mean size", "signs": "differ"}, "energy_over_that_at_5.2_Å_eV": {"rev-vdW-DF2": 0.04, "RPBE": 0.04, "BEEF-vdW": 0.02, "r²SCAN+rVV10": 0.04, "range": "0.02 eV, of values near zero", "signs": "too near zero to tell"}, "in_rev-vdW-DF2": {"move_off_the_site_Å": 0.02, "height_over_the_clean_face's_outermost_atoms_Å": -1.67, "nearest_neighbours_Å": {"Ni": [2.49, 2.49, 2.49, 2.49, 2.51, 2.51, 2.51, 2.51, 2.53, 2.53, 2.53, 2.53]}, "bader_charge_e": 1.5, "largest_move_of_a_film_atom_Å": 0.11, "change_of_the_cell's_moment_μB": -1.8, "it_and_its_neighbours_Å": "Mg 0.00 0.00 -1.67; Ni 0.00 -2.49 -1.66; Ni -2.49 0.00 -1.66; Ni 0.00 2.49 -1.66; Ni 2.49 0.00 -1.66; Ni 1.26 1.26 0.10; Ni -1.26 -1.26 0.10; Ni 1.26 -1.26 0.10; Ni -1.26 1.26 0.10; Ni -1.26 -1.26 -3.47; Ni 1.26 -1.26 -3.47; Ni -1.26 1.26 -3.47; Ni 1.26 1.26 -3.47"}}, {"site_under_the_outermost_atoms_Å": 3.4, "the_guest_lies": "in the site", "formation_energy_eV": {"rev-vdW-DF2": -0.17, "RPBE": -0.12, "BEEF-vdW": -0.19, "r²SCAN+rVV10": 0.07, "range": "0.26 eV, 189% of their mean size", "signs": "differ"}, "energy_over_that_at_5.2_Å_eV": {"rev-vdW-DF2": 0.02, "RPBE": 0.02, "BEEF-vdW": 0.02, "r²SCAN+rVV10": 0.01, "range": "0.01 eV, of values near zero", "signs": "too near zero to tell"}, "in_rev-vdW-DF2": {"move_off_the_site_Å": 0.03, "height_over_the_clean_face's_outermost_atoms_Å": -3.42, "nearest_neighbours_Å": {"Ni": [2.5, 2.5, 2.5, 2.5, 2.53, 2.53, 2.53, 2.53, 2.53, 2.53, 2.53, 2.54]}, "bader_charge_e": 1.5, "largest_move_of_a_film_atom_Å": 0.09, "change_of_the_cell's_moment_μB": -1.8, "it_and_its_neighbours_Å": "Mg 0.00 0.00 -3.42; Ni 0.00 -2.50 -3.42; Ni -2.50 0.00 -3.42; Ni 2.50 0.00 -3.42; Ni 0.00 2.50 -3.42; Ni -1.26 -1.26 -5.22; Ni 1.26 -1.26 -5.22; Ni -1.26 1.26 -5.22; Ni 1.26 1.26 -5.22; Ni -1.26 -1.26 -1.61; Ni 1.26 -1.26 -1.61; Ni -1.26 1.26 -1.61; Ni 1.26 1.26 -1.61"}}, {"site_under_the_outermost_atoms_Å": 5.2, "the_guest_lies": "in the site", "formation_energy_eV": {"rev-vdW-DF2": -0.19, "RPBE": -0.14, "BEEF-vdW": -0.21, "r²SCAN+rVV10": 0.06, "range": "0.27 eV, 180% of their mean size", "signs": "differ"}, "in_rev-vdW-DF2": {"move_off_the_site_Å": 0.03, "height_over_the_clean_face's_outermost_atoms_Å": -5.16, "nearest_neighbours_Å": {"Ni": [2.5, 2.5, 2.5, 2.5, 2.52, 2.52, 2.52, 2.52, 2.53, 2.53, 2.53, 2.53]}, "bader_charge_e": 1.5, "largest_move_of_a_film_atom_Å": 0.08, "change_of_the_cell's_moment_μB": -1.9, "it_and_its_neighbours_Å": "Mg 0.00 0.00 -5.16; Ni 0.00 -2.50 -5.17; Ni -2.50 0.00 -5.17; Ni 2.50 0.00 -5.17; Ni 0.00 2.50 -5.17; Ni 1.26 -1.26 -3.37; Ni -1.26 -1.26 -3.37; Ni 1.26 1.26 -3.37; Ni -1.26 1.26 -3.37; Ni 1.25 -1.25 -6.96; Ni -1.25 -1.25 -6.96; Ni 1.25 1.25 -6.96; Ni -1.25 1.25 -6.96"}}], "run_times": ["rev-vdW-DF2 single points on a crystal at several volumes in VASP, 2 runs (1 to 2 atoms): 356 to 495 s each on 16 vCPUs (AMD EPYC).", "RPBE single points on a crystal at several volumes in VASP, 2 runs (1 to 2 atoms): 32 to 41 s each on 16 vCPUs (AMD EPYC).", "BEEF-vdW single points on a crystal at several volumes in VASP, 2 runs (1 to 2 atoms): 380 to 449 s each on 16 vCPUs (AMD EPYC).", "r²SCAN+rVV10 single points on a crystal at several volumes in VASP, 2 runs (1 to 2 atoms): 106 to 168 s each on 16 vCPUs (AMD EPYC).", "a search with the learned potential PET-MAD, 5 runs (63 atoms): 46 to 71 s each on 16 vCPUs (AMD EPYC, Intel Xeon).", "rev-vdW-DF2 relaxation of a slab in VASP, with the learned potential PET-MAD choosing the steps, 7 runs (63 atoms): 2,195 to 3,828 s each on 16 vCPUs (AMD EPYC, Intel Xeon).", "rev-vdW-DF2 single point on a slab in VASP, with Bader's charges by critic2, 5 runs (63 atoms): 3,103 to 10,058 s each on 16 vCPUs (AMD EPYC, Intel Xeon).", "RPBE, BEEF-vdW and r²SCAN+rVV10 single points on a slab in VASP, 5 runs (63 atoms): 10,118 to 22,124 s each on 16 vCPUs (AMD EPYC, Intel Xeon)."]}